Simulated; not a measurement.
{"subject": "Segregation of W in place of Si to the (114)[1-10] symmetric tilt boundary of MoSi2 (C11b)", "series": ["Guests in place of Si at the (114)[1-10] symmetric tilt boundary of MoSi2 (C11b), in which the guest changes", "W in place of Si at the grain boundaries of MoSi2 (C11b), in which the boundary changes"], "method": "Plane-wave PAW r²SCAN, at a cutoff of 450 eV, with no spin–orbit coupling, zero-point energy or entropy. The periodic cell has 144 sites and one guest for every 0.81 nm² of the boundary, 9.1 Å from its images. Its size is fixed, and its second boundary, whose atoms are held, is 12.0 Å away. The learned potential PET-MAD proposed forms at the boundary from 63 starts. r²SCAN relaxed 6 of those forms, mostly the likeliest to be lowest. The perfect crystal, in a cell of 81 sites, was searched likewise. Throughout, the perfect crystal included, the guest replaces one Si atom. It may prefer another sort of site, which isn't compared here. A guest beside a vacancy wasn't tried, and a large one may lie lower there. Relaxations ran to 0.015 eV/Å, looser than the program's default, on 4 k-points with a Gaussian smearing of 0.25 eV. Each energy is a single point on 29 k-points, at a smearing of 0.15 eV, with a search for lower electronic states, extrapolated to no smearing. In those the program solves a few k-points and interpolates to the rest, which isn't its default, and the search's trials take a coarser mesh. The other cells' meshes are about as dense. The other methods are such single points on r²SCAN's lowest structures, scaled to their own volume of MoSi2: PBEsol (330 eV, lengths × 0.9978) and RPBE (330 eV, lengths × 1.0101). Neighbours are an element's atoms up to 1.25 times as far as its nearest. A Bader charge is left out where the program warned that the basins are ill-defined. A segregation energy is a form's energy less that of the guest's lowest form in the perfect crystal, so a negative one means that the boundary binds it. The perfect crystal's lowest form was also relaxed in r²SCAN in a cell of 432 sites. That changes its lowest energy by -0.20 eV in r²SCAN, -0.18 eV in PBEsol and -0.17 eV in RPBE, and the segregation energies count from there. Whether the guest would dissolve or precipitate isn't tested.", "known_errors": "In our tests on 6 cases in conducting compounds, twice the area moved the lowest segregation energy by 0.03 eV on average (3% of the mean size, and at most 0.05 eV), and the change in the work of separation by 0.02 eV on average (2% of the mean size, and at most 0.03 eV). Harder searches on other potentials found a form over 0.05 eV lower, in the bulk or at the boundary, in 1 of 20 random cases, and on the faces in 1 of 20. The wider cells were of NiAl, RuAl and TiN, the searches were in those, ZrN and TaN, and neither had a silicide or an antisite. In MoSi2 and WSi2 a defect's energy can converge slowly with the cell's size. So a weak binding's sign may differ at a lower coverage. ", "lab_check": "Too few measurements could be compared to pass or fail our segregation energies in conducting compounds. Against the only one, a loosely measured free energy in NiAl, r²SCAN bound the guest too strongly, by 438% of the measured size.", "clean_boundary": {"method": "r²SCAN", "crystal": "C11b", "disorientation_deg": 81.73, "energy_J_m2": 1.927, "excess_volume_A": 0.18, "work_of_separation_J_m2": 3.55, "roomiest_hole_radius_A": 2.0, "roomiest_hole_radius_in_the_bulk_A": 1.73, "repeat_in_coincidence_cells": 1, "found_by": "A search of 1,201 trials on interatomic potentials, ranked by the learned PET-MAD, varied the grains' slide, the boundary's number of atoms and its repeat, at the crystal's composition. r²SCAN relaxed the lowest candidates, and this is the lowest of those that ended soundly, or the simplest that ties with it."}, "in_the_perfect_crystal": [{"form": "in place of Si", "r²SCAN": {"site_without_the_guest": {"neighbours": "9 Si at a mean 2.88 Å and 5 Mo at a mean 2.60 Å", "Voronoi_volume_A3": 13.4}, "guest_to_neighbours_A": {"Mo": [2.62, 2.62, 2.62, 2.62, 2.63], "Si": [2.62, 2.68, 2.68, 2.68, 2.68, 3.19, 3.2, 3.2, 3.2]}, "guest_Voronoi_volume_A3": 13.8, "largest_move_of_the_host_A": 0.05, "guest_Bader_charge_e": 0.39}}], "at_the_boundary": [{"form": "in place of Si, 0.2 Å from the plane", "such_places_per_nm2": 3.69, "r²SCAN": {"site_without_the_guest": {"neighbours": "5 Si at a mean 2.47 Å and 3 Mo at a mean 2.55 Å", "Voronoi_volume_A3": 13.2}, "guest_to_neighbours_A": {"Si": [2.31, 2.47, 2.48, 2.5, 2.55], "Mo": [2.64, 2.68, 2.7, 3.19]}, "guest_Voronoi_volume_A3": 13.8, "largest_move_of_the_host_A": 0.25, "guest_Bader_charge_e": -0.12, "segregation_energy_eV": -2.86}}, {"form": "in place of Si, 0.5 Å from the plane (the roomiest site)", "such_places_per_nm2": 3.69, "r²SCAN": {"site_without_the_guest": {"neighbours": "3 Si at a mean 2.56 Å and 5 Mo at a mean 2.65 Å", "Voronoi_volume_A3": 14.9}, "guest_off_that_site_A": 1.22, "guest_to_neighbours_A": {"Si": [2.46, 2.47, 2.52, 2.58, 2.63, 2.67], "Mo": [2.63, 2.7, 2.9, 3.12]}, "guest_Voronoi_volume_A3": 15.0, "largest_move_of_the_host_A": 0.5, "segregation_energy_eV": -2.4}}, {"form": "in place of Si, 0.6 Å from the plane", "such_places_per_nm2": 3.69, "r²SCAN": {"site_without_the_guest": {"neighbours": "6 Si at a mean 2.61 Å and 4 Mo at a mean 2.59 Å", "Voronoi_volume_A3": 13.4}, "guest_off_that_site_A": 0.67, "guest_to_neighbours_A": {"Si": [2.38, 2.42, 2.44, 2.65, 2.75, 2.85], "Mo": [2.5, 2.8, 2.95, 3.06]}, "guest_Voronoi_volume_A3": 14.5, "largest_move_of_the_host_A": 0.41, "guest_Bader_charge_e": 0.02, "segregation_energy_eV": -1.63}}, {"form": "in place of Si, 1.6 Å from the plane", "such_places_per_nm2": 3.69, "r²SCAN": {"site_without_the_guest": {"neighbours": "6 Si at a mean 2.61 Å and 4 Mo at a mean 2.60 Å", "Voronoi_volume_A3": 13.4}, "guest_off_that_site_A": 0.33, "guest_to_neighbours_A": {"Si": [2.41, 2.5, 2.53, 2.65, 2.79, 2.81, 2.83], "Mo": [2.65, 2.69, 2.74, 2.75]}, "guest_Voronoi_volume_A3": 14.0, "largest_move_of_the_host_A": 0.29, "guest_Bader_charge_e": 0.15, "segregation_energy_eV": -1.31}}, {"form": "in place of Si, 1.7 Å from the plane (the tightest site)", "such_places_per_nm2": 3.69, "r²SCAN": {"site_without_the_guest": {"neighbours": "5 Si at a mean 2.57 Å and 5 Mo at a mean 2.61 Å", "Voronoi_volume_A3": 13.1}, "guest_to_neighbours_A": {"Si": [2.44, 2.54, 2.64, 2.66, 2.72, 3.05], "Mo": [2.57, 2.6, 2.69, 2.7, 2.72]}, "guest_Voronoi_volume_A3": 13.7, "largest_move_of_the_host_A": 0.17, "guest_Bader_charge_e": 0.19, "segregation_energy_eV": -1.28}}, {"form": "in place of Si, 2.6 Å from the plane", "such_places_per_nm2": 3.69, "r²SCAN": {"site_without_the_guest": {"neighbours": "5 Si at a mean 2.58 Å and 5 Mo at a mean 2.61 Å", "Voronoi_volume_A3": 13.2}, "guest_to_neighbours_A": {"Mo": [2.55, 2.56, 2.62, 2.8, 2.84], "Si": [2.55, 2.57, 2.69, 2.7, 2.75, 2.87]}, "guest_Voronoi_volume_A3": 13.9, "largest_move_of_the_host_A": 0.25, "guest_Bader_charge_e": 0.28, "segregation_energy_eV": -0.89}}], "lowest_form": {"segregation_energy_eV": {"r²SCAN": -2.86, "PBEsol": -2.8, "RPBE": -2.71}, "agreement": "The methods agree on the sign. In r²SCAN, PBEsol and RPBE the boundary binds the guest. They span 0.15 eV, or 5% of the largest."}, "cohesion": {"method": "The cell is parted at the weakest cut that was found for the clean boundary (others may be as weak) by 13 Å of vacuum, with a dipole correction, and relaxed. The change in the work of separation is the guest's energy on the faces less that in its lowest form at the boundary (Rice and Wang's measure), so a positive one strengthens it and a negative one embrittles it. This is ideal brittle parting, with no plasticity, and it matters only as far as the guest gathers there. r²SCAN relaxed 5 of the potential's forms on the faces.", "lab_check": "Too few measurements could be compared to pass or fail our changes to cohesion in conducting compounds. r²SCAN had the right sign for 0 of 2 guests that mechanical tests find to strengthen NiAl's boundaries, or for 2 of 2 with the guest left where the cut finds it. No other compound was checked.", "doubts": ["Some of these results are doubtful; see the notes after them."], "with_the_guest_in_its_lowest_form_on_or_just_under_either_face": {"form": "in place of Si, 1.7 Å beneath the outermost plane of a face that ends in Mo and Si", "r²SCAN": {"site_without_the_guest": {"neighbours": "5 Si at a mean 2.58 Å and 5 Mo at a mean 2.59 Å", "Voronoi_volume_A3": 13.0}, "guest_off_that_site_A": 0.61, "guest_to_neighbours_A": {"Mo": [2.46, 2.58, 2.77, 2.78], "Si": [2.63, 2.65, 2.72, 2.75, 2.83, 2.92, 3.01]}, "guest_Voronoi_volume_A3": 15.4, "largest_move_of_the_host_A": 1.7, "guest_Bader_charge_e": 0.49, "change_in_work_function_eV": 0.33, "segregation_energy_eV": -2.34}, "change_in_work_of_separation_eV_per_guest": {"r²SCAN": 0.52, "PBEsol": 0.59, "RPBE": 0.51}, "at_this_coverage": {"r²SCAN": {"J_m2": 0.1, "percent_of_the_clean_work": 2.9}}, "agreement": "The methods agree on the sign. In r²SCAN, PBEsol and RPBE it raises the work of separation of the boundary. They span 0.08 eV, or 14% of the largest."}, "with_the_guest_left_where_that_cut_finds_it": {"form": "in place of Si, 0.2 Å beneath the outermost plane of a face", "r²SCAN": {"site_without_the_guest": {"neighbours": "2 Si at a mean 2.51 Å and 3 Mo at a mean 2.62 Å"}, "guest_off_that_site_A": 0.37, "guest_to_neighbours_A": {"Mo": [2.4, 2.69, 2.69], "Si": [2.41, 2.77, 2.82, 2.82]}, "largest_move_of_the_host_A": 0.38, "guest_Bader_charge_e": 0.13, "change_in_work_function_eV": -0.3, "segregation_energy_eV": -1.45}, "change_in_work_of_separation_eV_per_guest": {"r²SCAN": 1.41, "PBEsol": 1.38, "RPBE": 1.35}, "at_this_coverage": {"r²SCAN": {"J_m2": 0.28, "percent_of_the_clean_work": 7.8}}, "agreement": "The methods agree on the sign. In r²SCAN, PBEsol and RPBE it raises the work of this parting, which isn't the easiest. They span 0.06 eV, or 4% of the largest."}, "notes_on_the_results": {"doubts": ["Relaxed again without the guest, the host of the form that the cut leaves ends in another form, 0.39 eV below the clean parted cell in r²SCAN. The guest's energies there count from that host. If it takes that form only once the guest has gone, they're too high by as much.", "In r²SCAN, on the faces, the cell without the guest is magnetic, which may be an artefact.", "So its faces are metastable, and the value of a guest that disturbs them is unsure by up to about 0.4 eV."]}}, "structure": {"about": "The lowest form at the boundary, relaxed in r²SCAN, in Å, from the guest outwards. The boundary is normal to z.", "cell": [[6.792, -5.982, 0.0], [6.792, 5.982, 0.0], [0.0, 0.0, 24.034]], "atoms": "W 0.00 0.00 0.00; Si -1.90 1.24 0.46; Si 0.88 -0.71 2.20; Si -1.36 -1.75 -1.11; Si 1.20 -0.77 -2.06; Si -1.56 -1.61 1.22; Mo 1.18 1.79 -1.54; Mo 1.05 -2.47 0.05; Mo 0.79 1.92 1.72; Si 2.74 1.07 0.52; Mo -1.13 0.04 -2.98; Mo -1.49 0.17 3.06; Si -1.12 2.56 -2.40; Si 3.09 -1.58 1.25; Si 3.25 -1.71 -1.15; Mo -1.38 3.65 0.10; Si -3.36 -0.78 -2.10; Si -1.50 2.72 2.60; Mo -3.38 1.84 -1.54; Si 1.16 0.92 -3.96; Si 0.72 -3.27 2.60; Si 0.77 1.03 4.10; Si 1.16 -3.41 -2.42; Si -3.74 -0.68 2.14; Mo 3.05 0.16 3.14; Mo -3.71 -2.39 0.11; Si -4.42 0.03 -0.20; Si -1.10 -2.52 -3.50; Si 0.91 4.21 -1.14; Mo -1.05 -4.17 -1.51; Mo 3.42 0.06 -3.03; Mo -3.84 1.88 1.67; Si -1.51 -2.40 3.64; Si 0.78 4.39 1.27; Mo -1.55 -4.09 1.69; Si 4.72 0.09 -0.09; Si 3.03 2.72 2.61; Mo 1.15 -1.65 -4.45; Mo 0.76 -1.53 4.58; Si 3.43 2.56 -2.39; Si 0.56 -4.86 0.63; Si 1.16 3.46 -3.51; Si 0.77 3.58 3.66; Si -3.37 0.93 -3.95; Si 3.03 -2.42 3.66; Si -1.11 1.77 -4.95; Si 3.43 -2.51 -3.52; Si -1.10 -0.79 -5.42; Si -1.50 1.89 5.10; Si -3.75 1.01 4.09; Si 5.33 -0.68 2.17; Si -1.50 -0.68 5.56; Mo -3.37 -1.66 -4.46; Si 5.70 -0.76 -2.07; Mo -3.76 -1.53 4.60; Si 3.03 1.89 5.11; Si 3.43 1.78 -4.95; Mo -1.11 4.32 -4.46; Si 3.03 -0.68 5.58; Mo -5.65 0.04 -3.01; Si 3.42 -0.79 -5.42; Si 1.16 0.05 -6.45; Mo -1.50 4.44 4.60; Si 0.77 -4.09 5.11; Si 1.16 -4.20 -4.95; Mo 1.16 2.62 -5.95; Si 0.76 0.16 6.61; Mo 0.76 2.73 6.08; Si 5.30 1.03 4.11; Mo -6.03 0.17 3.13; Mo -1.10 -3.36 -5.95; Si 5.69 0.93 -3.95; Mo -1.50 -3.24 6.08; Si -3.37 0.06 -6.45; Mo -3.37 2.62 -5.95; Si 1.16 -2.52 -6.91; Si 0.76 -2.41 7.08; Mo 3.02 -3.25 6.07; Mo -1.10 0.91 -7.43; Si -3.77 0.16 6.60; Si 0.76 5.30 5.58; Mo -1.51 1.04 7.56; Si -1.10 3.47 -6.91; Si -5.63 -0.79 -5.42; Si -1.51 3.58 7.08; Si -3.37 -2.52 -6.92; Si -1.11 -1.65 -7.93; Mo 3.02 1.04 7.57; Mo 3.43 0.91 -7.43; Si -1.51 -1.55 8.07; Si -3.77 -2.40 7.07; Si 5.28 0.16 6.61; Si 5.69 0.06 -6.45; Si 1.16 1.78 -8.37; Si 0.75 1.90 8.51; Si 3.02 -1.56 8.07; Si 3.42 -1.65 -7.93; Mo 1.16 -0.80 -8.91; Mo 0.76 -0.67 9.01; Mo 0.76 -4.95 7.57; Si 1.16 4.33 -7.93; Si -3.36 1.78 -8.37; Si 0.76 4.42 8.08; Mo -5.62 0.91 -7.43; Si -1.10 -4.20 -8.37; Si -3.78 1.89 8.51; Mo -3.37 -0.80 -8.91; Si -1.51 -4.08 8.51; Mo -3.76 -0.67 9.01; Si -1.09 2.63 -9.41; Si -1.13 0.04 -9.86; Si -1.55 0.14 9.93; Si 1.17 -3.35 -9.41; Si -1.52 2.80 9.62; Si 0.75 -3.18 9.62; Si 3.44 2.63 -9.41; Si 2.98 0.14 9.93; Si 3.39 0.04 -9.86; Si 3.01 2.80 9.62; Mo 5.29 -0.67 9.01; Mo 5.69 -0.80 -8.91; Mo -1.06 -2.52 -10.36; Si 1.15 0.95 -10.77; Mo -1.54 -2.44 10.51; Mo 1.20 3.46 -10.36; Si 0.96 1.12 10.89; Mo 0.72 3.54 10.51; Mo 2.99 -2.44 10.51; Mo 3.47 -2.52 -10.36; Si -3.38 0.95 -10.77; Si -5.66 0.04 -9.86; Si -3.57 1.12 10.89; Si -6.07 0.14 9.93; Si 1.35 -1.78 -11.44; Si -0.50 -0.67 11.86; Si -3.18 -1.78 -11.44; Mo -1.25 1.73 -11.93; Si 5.67 0.95 -10.77; Si -0.91 4.20 -11.44; Si 5.49 1.12 10.89; Mo 3.28 1.73 -11.93; Si 4.03 -0.67 11.86; Mo 1.01 -4.25 -11.93; Si -5.03 -0.67 11.86"}, "run_times": ["relaxations with the learned potential PET-MAD, which propose the guest's sites, 3 runs (81 to 144 atoms): 78 to 328 s each on 16 vCPUs (AMD EPYC, Intel Xeon).", "r²SCAN relaxation, 17 runs (81 to 144 atoms): 56 to 4,564 s each on 8 vCPUs (AMD EPYC, AMD EPYC 9755, Intel Xeon, Intel Xeon Platinum 8259CL).", "r²SCAN single point, with a search for lower electronic states, in the DFT code, 4 runs (81 atoms): 231 to 361 s each on 8 vCPUs (AMD EPYC).", "PBEsol stresses of the perfect crystal, for its lattice, in the DFT code (3 atoms): 20 s on 16 vCPUs (AMD EPYC).", "PBEsol single point, with a search for lower electronic states, in the DFT code, 4 runs (81 atoms): 114 to 154 s each on 8 vCPUs (AMD EPYC).", "RPBE stresses of the perfect crystal, for its lattice, in the DFT code (3 atoms): 19 s on 16 vCPUs (AMD EPYC).", "RPBE single point, with a search for lower electronic states, in the DFT code, 4 runs (81 atoms): 134 to 230 s each on 8 vCPUs (AMD EPYC, Intel Xeon).", "r²SCAN single point, with a search for lower electronic states, in the DFT code, 7 runs (144 to 432 atoms): 26 to 69 s each on one H100.", "r²SCAN single point, with a search for lower electronic states, in the DFT code, 6 runs (144 atoms): 366 to 1,795 s each on 16 vCPUs (AMD EPYC, Intel Xeon, Intel Xeon 6975P-C).", "PBEsol single point, with a search for lower electronic states, in the DFT code, 3 runs (144 atoms): 152 to 583 s each on 16 vCPUs (AMD EPYC, Intel Xeon).", "RPBE single point, with a search for lower electronic states, in the DFT code, 3 runs (144 atoms): 130 to 1,711 s each on 16 vCPUs (AMD EPYC, AMD EPYC 9755).", "r²SCAN relaxation, in which at least one calculation stopped for want of memory, 5 runs: 1,300 to 2,183 s each on 8 vCPUs (AMD EPYC 9755, Intel Xeon 6975P-C).", "r²SCAN relaxation, 6 runs (144 to 432 atoms): 21 to 38 s each on one H100.", "r²SCAN single point, with a search for lower electronic states, in the DFT code, in which at least one calculation stopped for want of memory, 2 runs: 168 to 251 s each on 16 vCPUs (AMD EPYC, AMD EPYC 9755).", "PBEsol single point, with a search for lower electronic states, in the DFT code, 5 runs (144 to 432 atoms): 25 to 37 s each on one H100.", "RPBE single point, with a search for lower electronic states, in the DFT code, 5 runs (144 to 432 atoms): 22 to 35 s each on one H100.", "rev-vdW-DF2 stresses of the perfect crystal, for its lattice, in the DFT code (3 atoms): 36 s on 16 vCPUs (Intel Xeon).", "rev-vdW-DF2 single point, with a search for lower electronic states, in the DFT code, 2 runs (81 atoms): 119 to 227 s each on 8 vCPUs (AMD EPYC, Intel Xeon).", "rev-vdW-DF2 single point, with a search for lower electronic states, in the DFT code, 2 runs (432 atoms): 25 to 33 s each on one H100."]}